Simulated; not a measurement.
{"formula": "SnS2", "space_group": "P6_3mc", "property": "point defect", "of": {"defect": "F on S's site", "site": ["S", "2b", "1/3", "2/3", 0.3774]}, "method": {"name": "DD-RSH-CAM supercell at one k-point, with the atoms held where r²SCAN+rVV10 left them after a search in PBEsol, and corrected for its size", "program": "VASP 6.6.1, with our DFT code for the band gap and the permittivities, and pydefect 0.10.1 for the correction", "known_error": "Seventeen donors' levels were 0.19 eV from measured ones on average, but the six deeper than 0.1 eV were 0.4 off and the worst 1.7."}, "notes": ["VASP then ran DD-RSH-CAM on four of the defect's structures and on the perfect cell, with the atoms held. Those are the states that were stable in r²SCAN or might become so, and the hybrid hasn't tested any other charge. The valence-band top is the perfect cell's highest level, moved by r²SCAN's step from its k-point to the true top, and the gap of 2.5 eV is DD-RSH-CAM's by our DFT code. These values leave out spin–orbit coupling, which hardly changes the ground state's gap. DD-RSH-CAM's share of exact exchange falls from 100% at short range to 15% at long range, which is the inverse of the crystal's electronic permittivity, and is half way between at 0.4 Å.", "Only the nearest neighbours are listed, so longer bonds may be left out.", "The remaining notes are on the crystal's structure and ground state.", "The gap in r²SCAN+rVV10 is typically 20 to 30% too narrow, by our tests."], "caution": "Some of these results are doubtful; see the notes after them.", "structure": {"cell": {"a": 3.661, "c": 11.943}, "sites": [["Sn", "2b", "1/3", "2/3", 0], ["S", "2a", 0, 0, 0.1227], ["S", "2b", "1/3", "2/3", 0.3774]], "relaxed_in": "r²SCAN+rVV10", "starting_structure": "a calculated one from the Materials Project"}, "values": {"host_band_gap_eV": 2.53, "stable_charges": null, "transition_levels": [{"charges": "+1/0", "above_valence_band_eV": null, "below_conduction_band_eV": null}, {"charges": "0/-1", "above_valence_band_eV": null, "below_conduction_band_eV": null}]}, "ground_state": {"method": "r²SCAN+rVV10", "program": "our DFT code", "energy_above_hull_meV_per_atom": 0, "magnetic_order": "none"}, "notes_on_the_results": {"notes": ["Charges from +1 to −1 were calculated, in a supercell of 54 atoms whose images lie 11.0 Å apart. There, at one mean-value k-point, away from Γ, VASP relaxed ten defect structures with PBEsol, and then, with r²SCAN+rVV10, the best at each charge that the defect held. A relaxation stops, often at its first step in the second functional, once it is predicted to gain under 4 meV more in the first or 8 meV in the second, and that gain is counted. One that runs out of steps may have up to 50 meV left. The size correction (after Kumagai and Oba) uses a static permittivity of 5.5 to 16.8 by axis. Of two sites it is on the one that is lowest at a charge of +1, by 0.01 eV in PBEsol. Its other charges were started only there, and on another site its levels may differ.", "As the Fermi level rises through the gap, the defect's charge seems to go from +1 to 0, then −1. (+1/0) isn't settled: at a charge of 0, the study in r²SCAN, with self-interaction taken out, traps its electron, and the hybrid binds it less than that study does, and by under 0.6 eV if at all, on a structure from that study. Whatever that state's energy, the charges +1 and −1 cross 2.38 eV above the valence-band top and 0.15 eV below the conduction-band bottom, so the donor level is at least that deep. (0/−1) isn't settled: at a charge of 0, the study in r²SCAN, with self-interaction taken out, traps its electron, and the hybrid binds it less than that study does, and by under 0.6 eV if at all, on a structure from that study. The charge of −1 may not be stable at all, since the state at a charge of 0 may lie lower.", "Counting from the valence-band top, the study from r²SCAN+rVV10's energies, in HSE06's gap of 2.2 eV, has (+1/0) at 1.77 eV. That puts (+1/0) 0.38 eV below HSE06's conduction-band bottom. That study's energy at a charge of 0 isn't plain r²SCAN's, whose self-interaction tends to spread a carrier. The trapped electron's energy is taken from its orbital, as calculated in the same structure without that carrier. Not all of that study's levels are settled.", "At a charge of +1, it has 3 Sn at 2.34 to 2.47 Å, where S had 3 Sn at 2.57 Å, and lies 0.6 Å off the site. At a charge of −1, it has 3 Sn at 2.23 to 2.71 Å, where S had 3 Sn at 2.57 Å, and lies 0.8 Å off the site.", "With self-interaction taken out, the study in r²SCAN traps an electron 0.38 eV from the conduction-band bottom, at a charge of 0. Methods can differ by half an eV or more on such a carrier, even on one structure.", "These further numbers aren't settled. A state at a charge of 0 isn't counted, since a carrier is bound less than in r²SCAN with its self-interaction taken out. If it is counted, then by DD-RSH-CAM's own states, at +1, 0 and −1, (+1/0) lies 0.28 eV below the conduction-band bottom, and (0/−1) lies 0.02 eV below the conduction-band bottom.", "No starting structure put a second electron into the first one's distortion, so a state with two may lie lower than any here, which would deepen its level or add one."]}, "run_times": {"this_property": ["Our DFT code, r²SCAN DFPT permittivity and Born charges with their ground state (6 atoms, 192 k-points, further k-points of its own for the field's response): 1.7 min on 4 vCPUs (Intel Xeon).", "Our DFT code, RPA@r²SCAN dielectric matrix at one q-point with its ground state (6 atoms, 9 k-points, 1,244 empty bands, 150 eV screening cutoff): 24 s on 16 vCPUs (AMD EPYC).", "Our DFT code, DD-RSH-CAM single point (6 atoms, 98 k-points): 20 s on 16 vCPUs (AMD EPYC).", "Our DFT code, DD-RSH-CAM's screened stand-in single point with band energies (6 atoms, 98 k-points, bands at 4 k-points): 39 s on 16 vCPUs (AMD EPYC).", "Our DFT code, r²SCAN single point, 2 runs (6 atoms): 9 s (98 k-points) and 13 s (400 k-points) on 4 vCPUs (Intel Xeon).", "Our DFT code, r²SCAN single point with band energies, 4 runs (6 atoms): from 7 s (192 k-points, bands at 4 k-points) to 19 s (98 k-points, bands at 64 k-points) on 4 vCPUs, summing to 45 s.", "Our DFT code, HSE06 single point with band energies (6 atoms, 98 k-points, bands at 4 k-points): 38 s on 16 vCPUs (AMD EPYC).", "Our DFT code, r²SCAN DFPT Γ-point phonons, permittivity and Born charges with their ground state (6 atoms, 192 k-points, further k-points of its own for the field's response): 18 s on 16 vCPUs (AMD EPYC).", "pydefect, finite-size charge corrections, 15 runs: 2 to 5 s each on 4 vCPUs, summing to 41 s.", "Its runs, timed or not, include those on the perfect crystal, and the semilocal search for the defect's structures."]}}